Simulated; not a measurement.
{"formula": "K3Sc(BO3)2", "space_group": "P-3m1", "property": "relaxed structure and formation energy", "method": {"name": "r²SCAN", "program": "dft", "known_error": "On oxides and halides in our tests, it missed measured formation enthalpies by 0.07 eV per atom and volumes by 1% on average. Its competing phases and elements may have used any of our builds. Put on one zero, their energies agreed within 0.13 meV per atom in nine of ten, but about one magnetic run in fifty ended in another state."}, "notes": ["A learned potential took the relaxation's first steps, and DFT finished it. No distortion of lower symmetry was looked for, except any that an order of spins or orbitals brings, so the crystal may be unstable against one.", "The hull is built from a list of measured and predicted phases of these elements, in the same method. Most of those were relaxed by a learned potential and then loosely by DFT, which in a few left the potential's cell as it was.", "In our tests the cohesive energies of 22 transition metals missed by 0.4 eV per atom on average, and a compound carries its elements' errors in proportion.", "A label such as K1 counts that element's sites, in the structure's order.", "The formation energy is relative to bcc K, hcp Sc (ferromagnetic in r²SCAN, unlike the real metal; the moments lower that metal by about 40 meV per Sc atom), α-rhombohedral B and O₂ molecules.", "Our list of phases has no other structure of this formula, so none was compared.", "The gap in r²SCAN is typically 20 to 30% too narrow, by our tests."], "structure": {"cell": {"a": 5.372, "c": 6.667}, "sites": [["K", "1a", 0, 0, 0], ["K", "2d", "1/3", "2/3", 0.2574], ["Sc", "1b", 0, 0, 0.5], ["B", "2d", "1/3", "2/3", 0.6889], ["O", "6i", 0.1846, 0.8154, 0.6891]], "relaxed_in": "r²SCAN", "before_relaxation": {"source": "a calculated one from the Alexandria database", "space_group": "P-3m1", "cell": {"a": 5.424, "c": 6.784}, "sites": [["K", "1a", 0, 0, 0], ["K", "2d", "1/3", "2/3", 0.2599], ["Sc", "1b", 0, 0, 0.5], ["B", "2d", "1/3", "2/3", 0.6878], ["O", "6i", 0.1847, 0.8153, 0.688]]}}, "values": {"formation_energy_eV_per_atom": -2.667, "energy_above_hull_meV_per_atom": 0, "cohesive_energy_eV_per_atom": 5.67, "band_gap_eV": 3.38, "gap_is_direct": true, "least_direct_gap_eV": 3.38, "density_g_per_cm3": 2.79, "volume_Å3_per_atom": 13.89, "magnetic_order": "none", "dimensions_of_bonding": 3, "is_polar": false, "nearest_neighbours_Å": {"B–O": 1.38, "Sc–O": 2.13, "K–O": 2.69}, "neighbours": {"K1": "6 O at 2.69 Å", "K2": "9 O (6 at 2.71 and 3 at 3.19 Å)", "Sc": "6 O at 2.13 Å [ScO₆ octahedron]", "B": "3 O at 1.38 Å", "O": "1 B at 1.38 Å, 1 Sc at 2.13 Å (B–O–Sc 144°) and 4 K (1 at 2.69, 2 at 2.71 and 1 at 3.19 Å)"}, "shortest_distances_of_other_pairs_Å": {"K–B": 2.88, "K–Sc": 3.33, "K–K": 3.54}, "lowest_mixture_of_other_formulas": [{"formula": "KBO2", "space_group": "R-3c", "share_of_atoms": 0.667, "formation_energy_eV_per_atom": -2.467, "structure_is_from": "the Materials Project"}, {"formula": "KScO2", "space_group": "R-3m", "share_of_atoms": 0.333, "formation_energy_eV_per_atom": -3.025, "structure_is_from": "the Materials Project"}], "energy_above_that_mixture_meV_per_atom": -14}, "notes_on_the_results": {"notes": ["Through its 6 O, Sc shares corners with 6 B. Through its 3 O, B shares corners with 3 Sc. That count leaves out K.", "The relaxed crystal is itself among the listed phases, one from Alexandria.", "No moments survive from a start with parallel spins.", "The band gap is direct, at Γ."]}, "run_times": {"relaxation_and_ground_state": ["The learned potential PET-MAD, first guess at the structure, which DFT may not use (12 atoms): 20 s on 4 vCPUs (AMD EPYC).", "r²SCAN single point, 2 runs (12 atoms): 7 s (288 k-points) and 11 s (72 k-points, spin-polarised) on 4 vCPUs (Intel Xeon).", "r²SCAN relaxation (12 atoms, 72 k-points, 6 steps): 9 s on 4 vCPUs (AMD EPYC 9R45).", "r²SCAN single point with band energies, 2 runs (12 atoms, 72 k-points): 7 s (bands at 4 k-points) and 15 s (bands at 60 k-points) on 4 vCPUs (Intel Xeon).", "Together these used 4.6 vCPU-minutes."]}}